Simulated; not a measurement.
{"formula": "Ga2O3", "space_group": "Pbcn", "property": "point defect", "of": {"defect": "Al on Ga's site"}, "method": {"name": "HSE06 supercell at one k-point, with the atoms held where r²SCAN left them after a search in PBEsol, and corrected for its size", "program": "VASP 6.6.1, with our DFT code for the band gap and the permittivities, and pydefect 0.10.1 for the correction", "known_error": "This sort of defect wasn't checked systematically, but donors' levels deeper than 0.1 eV were 0.3 eV from measured ones on average, and anion vacancies' 0.5 eV; it binds localised holes less deeply than our study in r²SCAN, by up to 2 eV in the widest gaps."}, "notes": ["Charges from +2 to −2 were calculated, in a supercell of 80 atoms whose images lie 10.0 Å apart. There, at one mean-value k-point, away from Γ, VASP relaxed 16 defect structures with PBEsol, and then, with r²SCAN, the best at each charge that the defect held. A relaxation stops, often at its first step in the second functional, once it is predicted to gain under 4 meV more in the first or 8 meV in the second, and that gain is counted. One that runs out of steps may have up to 50 meV left. The size correction (after Kumagai and Oba) uses a static permittivity of 13.2 to 19.3 by axis.", "An electron that might trap itself beside it wasn't sought. This Al has no valence electron left to give once the defect's charge is 0, so at +2 the further holes are on the host's atoms. Only the nearest neighbours are listed, so longer bonds may be left out.", "The remaining notes are on the crystal's structure and ground state.", "The gap in r²SCAN is typically 20 to 30% too narrow, by our tests."], "caution": "Some of these results are doubtful; see the notes after them.", "values": {"host_band_gap_eV": 4.3, "stable_charges": [2, 0], "transition_levels": [{"charges": "+2/0", "above_valence_band_eV": 0.82, "below_conduction_band_eV": 3.48}]}, "structure": {"cell": {"a": 7.351, "b": 4.996, "c": 5.11}, "sites": [["Ga", "8d", 0.1138, 0.2473, 0.0286], ["O", "4c", 0, 0.9525, 0.25], ["O", "8d", 0.1538, 0.3925, 0.3971]], "relaxed_in": "r²SCAN", "starting_structure": "a calculated one from the Materials Cloud three-dimensional crystals database, as copied in the data set Massive Atomic Diversity"}, "ground_state": {"method": "r²SCAN", "program": "our DFT code", "energy_above_hull_meV_per_atom": 77, "magnetic_order": "none"}, "notes_on_the_results": {"notes": ["VASP then ran HSE06 on four of the defect's structures and on the perfect cell, with the atoms held. Those are the states that were stable in r²SCAN or might become so, and the hybrid hasn't tested any other charge. The valence-band top is the perfect cell's highest level, moved by r²SCAN's step from its k-point to the true top, and the gap of 4.3 eV is HSE06's by our DFT code.", "As the Fermi level rises through the gap, the defect's charge goes from +2 to 0. (+2/0) lies 0.82 eV above the valence-band top and 3.48 eV below the conduction-band bottom. It takes more than one electron at once (negative U), and there the charge +1 lies 0.15 eV higher. No negative state was found to be stable in the gap.", "Counting from the valence-band top, the study from r²SCAN's energies, in the same gap, has (+2/+1) unsettled at 0.49 eV; (+1/0) at 1.01 eV. That study's energy at a charge of +1 isn't plain r²SCAN's, whose self-interaction tends to spread a carrier. The trapped hole's energy is taken from its orbital, as calculated in the same structure without that carrier.", "At a charge of 0, it has 6 O at 1.86 to 2.05 Å, where Ga had 6 O at 1.93 to 2.13 Å. At a charge of +2, it has 6 O at 1.84 to 1.95 Å, where Ga had 6 O at 1.93 to 2.13 Å, and lies 0.3 Å off the site, and two O have formed a bond of 1.54 Å.", "At a charge of +2, HSE06 leaves a force of 0.9 eV/Å, net of any in the perfect cell, on an atom, so that state might gain up to some tenths of an eV by relaxing. With self-interaction taken out, the study in r²SCAN traps a hole 1.01 eV from the valence-band top, at a charge of +1. Methods can differ by half an eV or more on such a carrier, even on one structure.", "In the study in r²SCAN, the last hole at a charge of +2 is bound hardly more deeply, if at all, than one that traps itself in the perfect crystal, which gains 0.76 eV with its self-interaction avoided. So it may belong or pass to the host, and that charge may not be stable. HSE06 often makes so wide a gap too narrow, by a few tenths of an eV or, in the widest, by over 2 eV, so levels may lie further from one edge or both than is given, and one just inside the true gap may be missed.", "The remaining notes are on the crystal's structure and ground state.", "The crystal lies 77 meV per atom above another structure of this formula, a measured one (COD 2004987) in space group C2/m."]}, "run_times": {"this_property": ["Our DFT code, r²SCAN single point (20 atoms, 75 k-points): 8 s on 4 vCPUs (AMD EPYC).", "Our DFT code, HSE06 single point with band energies (20 atoms, 36 k-points, bands at 4 k-points): 67 s on 16 vCPUs (AMD EPYC).", "Our DFT code, r²SCAN single point with band energies (20 atoms, 96 k-points, bands at 4 k-points): 11 s on 4 vCPUs (AMD EPYC).", "Our DFT code, r²SCAN DFPT Γ-point phonons, permittivity and Born charges with their ground state (20 atoms, 75 k-points, further k-points of its own for the field's response): 37 s on 16 vCPUs (AMD EPYC).", "pydefect, finite-size charge corrections, 24 runs: 2 to 4 s each on 4 vCPUs (AMD EPYC), summing to 57 s.", "Its runs, timed or not, include those on the perfect crystal, and the semilocal search for the defect's structures."]}}